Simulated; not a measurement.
{"step": "SiF* + H* → HF* + Si*", "face": "tetragonal WSi₂(112)", "about": "Part of a network of reactions for the thermal atomic layer deposition of WSi2 on itself. The slab was cut from the crystal at rev-vdW-DF2's lattice (a = 3.226, c = 7.858 Å), and is 8.4 Å thick, with its lowest 57% of atoms held and Si outermost. In rev-vdW-DF2 it had the lowest surface energy of 19 endings of 9 low-index faces that aren't polar, each in its smallest cell, at chemical potentials midway between those of the film's equilibria with its two neighbouring solids. In rev-vdW-DF2's tests of this slab with Cl, CO and an adatom, a finer k-mesh than the energies' moved an energy of adsorption by up to 0.005 eV (0.3%), a wider cell (where the site was the same) by 0.04 eV (2.4%), and more held layers by 0.09 eV (5.5%), where the percentages are of those energies' mean size. Its outer atoms shift off their symmetric places, in patterns that lie within 0.02 eV a cell of one another. The film is taken to be this form of the crystal, though it may grow in another, or be amorphous.", "method": "Plane-wave PAW DFT in our DFT code. rev-vdW-DF2 made the structures and vibrations, from starts that learned potentials proposed, and r²SCAN+rVV10, optB88-vdW and RPBE are single points on those structures. optB88-vdW is close kin to rev-vdW-DF2, so their agreement shows little, and RPBE has no dispersion, so it binds large fragments too weakly. A star marks what is adsorbed. Each fragment is alone in its cell on a clean face, where a film that grows is crowded and rough. Energies are electronic, with no zero-point energy unless they say so. The slab is W24Si60, with its lowest 48 atoms held, in a cell of 1.24 nm² by 25 Å, with a dipole correction. Its k-mesh is 2×2 shifted for structures and 3×3 for energies, which are extrapolated from a Gaussian smearing of 0.2 eV. Each energy had a search for lower electronic states. rev-vdW-DF2's also tested for a magnet, and the other methods have spin only where it found one. Wavenumbers are with the slab held still, so by the reduced mass the stretch of a bond to one of its atoms is too low, by up to about half where that atom is much the lighter. Reactants and products are each at their lowest found, and apart, from runs that aren't among those timed here. Atoms count as bonded within 1.22 times the sum of their covalent radii plus 0.1 Å, and hollows of different stacking aren't told apart.", "search": "The learned potential PET-MAD began 18 scans and 40 guesses with the bonds half made, and refined the lowest, which it also tried at 24 other places. Another learned potential climbed from 32 copies of the lowest tops. DFT tried 4 of the lowest paths, and a lower one may exist. Moves between sites and conformers are taken to be faster than the step. One calculator jumped between all these structures, which is the likely cause of any warning on its trajectory's energy.", "known_errors": ["Against 15 barriers of small molecules on Ru, Rh, Ir and NiAl, derived from measurements (three are those of functionals that match molecular beams, one of them RPBE), the mean absolute error was 0.41 eV (46% of the mean size) in rev-vdW-DF2, 0.50 (55%) in r²SCAN+rVV10, 0.35 (39%) in optB88-vdW and 0.16 (18%) in RPBE. On average rev-vdW-DF2 put the 7 from the gas 0.56 eV (77%) too low, the 5 splittings on the surface 0.29 eV (31%) too low and the 3 recombinations 0.28 eV (22%) too high. In rev-vdW-DF2, 29 differences between them of over 0.2 eV (0.87 on average) were 58% off, and 86% had the right sign. So rev-vdW-DF2 missed our pass mark (0.2 eV and 25%, with differences under 50% off and 85% right in sign). RPBE met it. Trends between faces are barely tested. No measured case had a halogen, a precursor or a large ligand, or was on Mo or a silicide.", "A random 162 steps were searched again on PET-MAD alone, about three times as hard and from another seed. In rev-vdW-DF2 its top was over 0.1 eV lower (about 14% of a typical barrier) in 24, and that much higher in 11. Only 10 of the lower ones were converged saddles that lead to the products, and those were at most 0.5 eV lower.", "As a test of the program alone, VASP made r²SCAN+rVV10 single points on the same structures for 1099 steps of smaller fragments without spin. Its barriers differed from our DFT code's by a mean 0.004 eV (0.6% of their mean size), and by at most 0.03."], "outcome": "The top is a saddle that was converged on DFT's forces, with a negative curvature along its mode. DFT relaxations from its two sides gave the structures before and after it. Those could stop at 0.05 eV/Å, so either may be a shelf and no true minimum.", "top_above_the_reactants_eV": {"rev-vdW-DF2": 1.95, "r²SCAN+rVV10": 2.41, "optB88-vdW": 1.98, "RPBE": 1.97, "range": "0.46 eV, 22% of their mean size (0.46 eV without RPBE)"}, "reaction_energy_eV": {"rev-vdW-DF2": 1.44, "r²SCAN+rVV10": 1.72, "optB88-vdW": 1.5, "RPBE": 1.35, "range": "0.37 eV, 25% of their mean size (0.28 eV without RPBE)", "signs": "agree"}, "rates": {"about": "By transition-state theory, at kT/h over the highest in free energy of the top and the two sides, with no tunnelling, diffusion or count of equivalent paths. Where two fragments meet, a constant is per site, and is to be multiplied by both coverages. The adsorbate's atoms vibrate harmonically on a rigid slab, with imaginary modes and those under 50 cm⁻¹ raised to that, which understates the entropy of what is loosely bound.", "°C": [200, 300, 400], "forward": {"rev-vdW-DF2_zero_point_change_to_the_top_eV": -0.09, "rev-vdW-DF2_prefactor_over_the_top_at_300_°C_per_s": "1.0e+13", "log10_rate_constant_per_s": {"rev-vdW-DF2": [-6.9, -3.4, -0.9], "r²SCAN+rVV10": [-11.8, -7.4, -4.3], "optB88-vdW": [-7.2, -3.6, -1.1], "RPBE": [-7.1, -3.6, -1.1], "range": [4.9, 4.0, 3.4], "range_without_RPBE": [4.9, 4.0, 3.4]}}, "backward": {"rev-vdW-DF2_zero_point_change_to_the_top_eV": -0.1, "rev-vdW-DF2_prefactor_over_the_top_at_300_°C_per_s": "2.4e+11", "log10_rate_constant_per_s": {"rev-vdW-DF2": [7.0, 7.8, 8.3], "r²SCAN+rVV10": [5.2, 6.2, 6.9], "optB88-vdW": [7.3, 8.0, 8.5], "RPBE": [5.9, 6.8, 7.4], "range": [2.1, 1.8, 1.6], "range_without_RPBE": [2.1, 1.8, 1.6]}}}, "in_rev-vdW-DF2": {"apart": {"SiF*": "Si to 4 Si and 1 W", "H*": "H to 1 Si", "HF*": "no bond to the slab", "Si*": "Si to 4 Si and 1 W"}, "along_the_path": {"before": {"eV_against_the_top_on_the_structures_mesh": -1.56, "parting_F1–Si2_Å": 1.64, "forming_F1–H3_Å": 2.52, "bonded": "Si to 2 Si and 1 W; H to 1 Si"}, "top": {"eV_against_the_top_on_the_structures_mesh": 0.0, "parting_F1–Si2_Å": 2.11, "forming_F1–H3_Å": 1.11, "bonded": "Si to 3 Si and 1 W; H to 1 Si"}, "after": {"eV_against_the_top_on_the_structures_mesh": -0.37, "parting_F1–Si2_Å": 3.79, "forming_F1–H3_Å": 0.94, "bonded": "Si to 4 Si and 1 W"}}, "at_the_top": {"bonds_to_the_slab_Å": {"Si2–Si(s)": [2.43, 2.53, 2.89], "Si2–W(s)": [2.92], "H3–Si(s)": [1.9]}, "own_bonds_Å": {"F1–Si2": 2.11, "F1–H3": 1.11}, "bader_charge_e": 0.08, "bader_charges_e": {"F1": -0.73, "Si2": 0.4, "H3": 0.41}, "work_function_eV": {"clean": 4.63, "with_it": 4.9}, "d_band_centre_of_the_bonded_atoms_when_clean_eV": -0.31, "largest_move_of_a_slab_atom_Å": 0.43, "wavenumbers_cm-1": "514i 83 121 210 238 262 744 779 1009", "structure_Å": "F1 0.00 0.00 2.33; Si2 -0.15 -1.69 1.07; H3 0.53 0.80 1.77; Si(s) 0.18 -2.46 -1.70; W(s) -0.61 0.01 -1.26; Si(s) 1.72 -0.84 -0.40; Si(s) -2.33 -1.39 0.06; Si(s) 1.16 1.62 0.19"}}, "doubts": ["Some of these results are doubtful; see the notes after them."], "notes_on_the_results": {"doubts": ["SiF* moves distant atoms of the slab by up to 0.41 Å, so its energy may include a change of the face itself."]}, "run_times": ["a search for a fragment's poses with the learned potential PET-MAD (86 atoms): 156 s on 16 vCPUs (AMD EPYC).", "a search for a step's saddles with the learned potential PET-MAD (87 atoms): 2,031 s on 16 vCPUs (AMD EPYC).", "rev-vdW-DF2 search for a saddle and its ends in our DFT code, with the learned potential PET-MAD choosing the steps, 2 runs (87 atoms): 392 to 850 s each on 16 vCPUs (AMD EPYC).", "rev-vdW-DF2 relaxation of a slab in our DFT code (84 atoms): 26 s on 16 vCPUs (AMD EPYC).", "rev-vdW-DF2 single point on a slab in our DFT code, with a search for lower electronic states, 3 runs (84 to 87 atoms): 16 to 215 s each on 16 vCPUs (AMD EPYC).", "r²SCAN+rVV10 single point on a slab in our DFT code, with a search for lower electronic states, 2 runs (84 to 87 atoms): 82 to 118 s each on 16 vCPUs (AMD EPYC).", "optB88-vdW single point on a slab in our DFT code, with a search for lower electronic states, 2 runs (84 to 87 atoms): 29 to 41 s each on 16 vCPUs (AMD EPYC).", "RPBE single point on a slab in our DFT code, with a search for lower electronic states, 2 runs (84 to 87 atoms): 19 to 37 s each on 16 vCPUs (AMD EPYC).", "searches for saddles and their ends with a learned potential, and not DFT (87 atoms): 24 s on one shared H100.", "rev-vdW-DF2 force constants of an adsorbate by finite differences in our DFT code (87 atoms): 217 s on 16 vCPUs (AMD EPYC)."]}